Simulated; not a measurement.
{"formula": "AgGaS2", "space_group": "Pna2_1", "property": "point defect", "of": {"defect": "Sr on Ag's site"}, "method": {"name": "r²SCAN supercell at one k-point, searched from several starting structures in PBEsol, corrected for its size, and set against HSE06's band edges", "program": "VASP 6.6.1, with our DFT code for the band edges and the permittivity, and pydefect 0.10.1 for the correction"}, "notes": ["Charges from +1 to −1 were calculated, in a supercell of 64 atoms whose images lie 12.3 Å apart. There, at one mean-value k-point, away from Γ, VASP relaxed eleven defect structures with PBEsol, and then, with r²SCAN, the best at each charge that the defect held. A relaxation stops, often at its first step in the second functional, once it is predicted to gain under 4 meV more in the first or 8 meV in the second, and that gain is counted. One that runs out of steps may have up to 50 meV left. The size correction (after Kumagai and Oba) uses a static permittivity of 8.7 to 9.1 by axis.", "Only the nearest neighbours are listed, so longer bonds may be left out.", "The remaining notes are on the crystal's structure and ground state.", "r²SCAN puts Cu's and Ag's filled d levels too high, so such a compound's gap is typically 0.6 to 1.1 eV too narrow, and can close."], "caution": "Some of these results are doubtful; see the notes after them.", "values": {"host_band_gap_eV": 2.38, "stable_charges": [1, 0], "transition_levels": [{"charges": "+1/0", "above_valence_band_eV": 2.35, "below_conduction_band_eV": 0.03, "kind": "shallow donor"}], "formation_energy_with_fermi_level_at_valence_band_top_eV": {"+1": 0.03, "0": 2.38, "-1": 5.17}, "formation_energy_with_fermi_level_in_mid_gap_eV": 1.22, "growth_for_these_energies": {"favours_the_defect": "most", "chemical_potentials_from_elements_at_0_K_eV": {"Sr": -4.6, "Ag": 0.0}, "in_equilibrium_with": ["elemental Ag", "solid SrGa₂S₄ from the Materials Project"]}}, "structure": {"cell": {"a": 6.631, "b": 8.043, "c": 6.478}, "sites": [["Ag", "4a", 0.0856, 0.1263, 0], ["Ga", "4a", 0.0689, 0.6261, 0.008], ["S", "4a", 0.0589, 0.6083, 0.6545], ["S", "4a", 0.1001, 0.1404, 0.6097]], "relaxed_in": "r²SCAN", "starting_structure": "a guess, made by putting other elements into another crystal's structure, and relaxing or resizing it with learned potentials"}, "ground_state": {"method": "r²SCAN", "program": "our DFT code", "energy_above_hull_meV_per_atom": 0, "magnetic_order": "none"}, "notes_on_the_results": {"notes": ["Aligned by the mean electrostatic potential, HSE06's valence-band top lies 0.48 eV below r²SCAN's, and its conduction-band bottom 0.22 eV above r²SCAN's, whose gap is 1.68 eV with the supercell's settings. Unless it is said below, a deep level stays put while those edges move, so its depth changes by that edge's shift.", "The level (+1/0) is shallow: no deeper state of its electron was found by a search that began in PBEsol, and a hydrogen-like model with a calculated band mass of 0.19 free-electron masses binds it by roughly 0.033 eV. No negative state was found to be stable in the gap (though the crossing (+1/−1) lies only 0.19 eV inside the conduction band).", "At a charge of +1, it has 4 S at 2.78 to 2.85 Å, where Ag had 4 S at 2.53 to 2.57 Å, and lies 0.3 Å off the site.", "At a charge of −1 it or the atoms near it can rearrange, but the best such structure that was found misses being stable by 0.41 eV where it comes nearest: it has 5 S at 2.80 to 3.29 Å and 1 Ga at 2.99 Å, where Ag had 4 S at 2.53 to 2.57 Å, and lies 0.5 Å off the site, and one Ga atom has moved 1.6 Å towards the defect's site.", "At a charge of −1 the extra electrons spread widely from each of the search's usual starting structures that settled in PBEsol, whose conduction band lies too low. So four distorted starting structures were relaxed again at a k-point where that band lies 0.39 eV higher. The lowest structure that kept those electrons localised was relaxed in r²SCAN at the usual k-point, and kept them there too.", "Another form of this crystal is 3 meV per atom lower, so this one may be unstable to a distortion that this supercell can't hold."], "on_the_method": {"known_error": "Twenty donors' levels were 0.15 eV from measured ones on average, but the seven deeper than 0.1 eV were 0.4 off and the worst 1.4; formation energies were 0.5 eV off for Schottky and Frenkel pairs, nearly all in halides, and a like calculation of neutral oxygen vacancies was 0.8 eV off."}}, "run_times": {"this_property": ["Our DFT code, r²SCAN single point (16 atoms, 36 k-points): 17 s on 4 vCPUs (AMD EPYC).", "Our DFT code, HSE06 single point with band energies (16 atoms, 36 k-points, bands at 1 k-point): 1.8 min on 16 vCPUs (AMD EPYC).", "Our DFT code, r²SCAN single point with band energies (16 atoms, 64 k-points, bands at 4 k-points): 21 s on 4 vCPUs (AMD EPYC).", "Our DFT code, r²SCAN DFPT Γ-point phonons, permittivity and Born charges with their ground state (16 atoms, 48 k-points, further k-points of its own for the field's response): 1.9 min on 16 vCPUs (AMD EPYC).", "pydefect, finite-size charge corrections, 14 runs: 2 s each on 4 vCPUs (Intel Xeon), summing to 28 s.", "Its runs, timed or not, include those on the perfect crystal, and any on an element, but not those behind its hull of competing phases."]}}